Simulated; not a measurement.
{"formula": "BaBr2", "space_group": "P-62m", "property": "Seebeck coefficient against doping and temperature", "of": {"carriers": "holes"}, "method": {"name": "Boltzmann equation at a constant relaxation time, on HSE06's bands with spin–orbit coupling, as our own script fitted them to its levels and r²SCAN's", "program": "The DFT code and BoltzTraP2 26.3.1", "known_error": "In our only tests with gaps over 1 eV in r²SCAN, on three oxides and TiCoSb, whose gaps reach 2.2 eV, it fell short of all 14 measured coefficients, typically by a third."}, "notes": ["BoltzTraP2 interpolated the bands from 51 k-points that symmetry leaves distinct, and misses further points near the edges by about 2 meV.", "Each mass is that of one parabolic band with as many holes and the same conductivity or Seebeck coefficient.", "The values without an axis are for grains of all orientations side by side.", "While one sign of carrier conducts, the coefficient depends on how the relaxation time changes with energy, and not on its length. The second set of values has scattering in proportion to the density of states, which in doped crystals missed measurements by more, nearly always falling short, and sometimes had the wrong sign.", "The highest power factor is sought among the dopings of 10¹⁷ to 10²¹ per cm³ that give the coefficient the carriers' own sign, and leave the Fermi level within 0.5 eV of the gap.", "Doping only moves the Fermi level in the static crystal's bands, which is crude at 10²¹ per cm³. Phonon drag and polarons are left out, and whether the crystal can be so doped or so heated isn't calculated.", "The remaining notes are on the crystal's structure and ground state.", "The gap of a halide in r²SCAN+rVV10 is typically 25 to 35% too narrow, by our tests."], "values": {"net_doping_per_cm3": [1e+18, 1e+19, 1e+20, 1e+21], "seebeck_coefficient_microvolt_per_K": {"300 K": [639, 441, 248, 86], "600 K": [720, 521, 324, 135], "900 K": [760, 562, 364, 169]}, "seebeck_coefficient_with_scattering_by_density_of_states_microvolt_per_K": {"300 K": [576, 379, 192, 45], "600 K": [665, 467, 270, 87], "900 K": [712, 513, 316, 124]}, "seebeck_coefficient_by_axis_microvolt_per_K": {"a": {"300 K": [641, 443, 250, 86], "600 K": [720, 522, 325, 135], "900 K": [762, 563, 365, 171]}, "c": {"300 K": [635, 437, 244, 85], "600 K": [718, 520, 322, 135], "900 K": [757, 558, 360, 165]}}, "conductivity_over_relaxation_time_1e18_per_ohm_m_s": {"300 K": [0.015, 0.15, 1.4, 13], "600 K": [0.012, 0.12, 1.2, 10], "900 K": [0.0093, 0.093, 0.92, 8.1]}, "conductivity_over_relaxation_time_by_axis_1e18_per_ohm_m_s": {"a": {"300 K": [0.014, 0.14, 1.4, 13], "600 K": [0.012, 0.12, 1.1, 9.9], "900 K": [0.009, 0.09, 0.89, 7.8]}, "c": {"300 K": [0.016, 0.16, 1.6, 13], "600 K": [0.013, 0.13, 1.3, 11], "900 K": [0.01, 0.099, 0.98, 8.5]}}, "fermi_level_below_the_valence_band_top_eV": {"300 K": [-0.12, -0.06, 0.0, 0.11], "600 K": [-0.31, -0.19, -0.07, 0.08], "900 K": [-0.52, -0.35, -0.16, 0.04]}, "conductivity_mass_in_electron_masses": {"300 K": [1.9, 1.9, 2.0, 2.2], "600 K": [2.3, 2.3, 2.4, 2.7], "900 K": [3.0, 3.0, 3.1, 3.5]}, "seebeck_mass_in_electron_masses": {"300 K": [3.1, 3.1, 3.1, 3.0], "600 K": [2.9, 2.9, 2.9, 2.6], "900 K": [2.6, 2.6, 2.6, 2.4]}, "highest_power_factor_over_relaxation_time_1e10_W_per_m_K2_s": {"300 K": 12, "600 K": 20, "900 K": 23}, "doping_at_that_power_factor_per_cm3": {"300 K": 4e+20, "600 K": 6e+20, "900 K": 8e+20}, "seebeck_coefficient_at_that_power_factor_microvolt_per_K": {"300 K": 142, "600 K": 178, "900 K": 188}, "gap_of_these_bands_eV": 4.72}, "structure": {"cell": {"a": 8.482, "c": 4.826}, "sites": [["Ba", "1a", 0, 0, 0], ["Ba", "2d", "1/3", "2/3", 0.5], ["Br", "3f", 0.4093, 0, 0], ["Br", "3g", 0.7435, 0, 0.5]], "relaxed_in": "r²SCAN+rVV10", "starting_structure": "a calculated one from the Materials Cloud three-dimensional crystals database, as copied in the data set Massive Atomic Diversity"}, "ground_state": {"method": "r²SCAN+rVV10", "program": "dft", "energy_above_hull_meV_per_atom": 0, "magnetic_order": "none"}, "notes_on_the_results": {"notes": ["The bands are r²SCAN's, corrected by a fit to HSE06's own levels at 39 k-points. Near the edges the fit misses a point that is left out of it by about 2 meV, on average.", "The bands have a gap of 4.72 eV, against a gap of 4.14 eV in r²SCAN with spin–orbit coupling.", "Within 0.3 eV of their top, the valence bands have maxima at Γ (one valley, shared by 2 bands), at K (2 valleys, in one spin–orbit branch, 0.27 eV lower) and at a point near k = (0.5, 0, 0.32) (6 valleys, in one spin–orbit branch, 0.29 eV lower). Here k is in the reciprocal axes of the conventional cell. Valleys with a barrier of under 15 meV between them count as one. Where the coupling parts the spins, a valley that is named for a point may lie beside it."]}, "run_times": {"this_property": ["r²SCAN single point, 2 runs (9 atoms): 7 s (45 k-points) and 13 s (200 k-points) on 4 vCPUs (AMD EPYC).", "r²SCAN single point with band energies, 2 runs (9 atoms, 45 k-points): 8 s (bands at 3 k-points) and 17 s (bands at 49 k-points) on 4 vCPUs (AMD EPYC).", "r²SCAN+SOC single point with band energies, 3 runs (9 atoms, 45 k-points): from 7 s (bands at 9 k-points) to 21 s (bands at 44 k-points) on 16 vCPUs (AMD EPYC), summing to 45 s.", "r²SCAN+SOC single point with band energies, 2 runs (9 atoms, 45 k-points, bands at 3 k-points): 16 to 18 s each on 4 vCPUs (AMD EPYC).", "Gaussian-process model of a hybrid's correction to the bands, 3 runs: 1 to 2 s each on 4 vCPUs (AMD EPYC), summing to 4 s.", "HSE06+SOC single point with band energies, 2 runs (9 atoms, 36 k-points, light settings): 3.1 min (bands at 12 k-points) and 4.5 min (bands at 18 k-points) on 16 vCPUs (AMD EPYC).", "BoltzTraP2, band interpolation and Boltzmann transport (9 atoms, 26 bands, 51 irreducible k-points): 8 s on 4 vCPUs (AMD EPYC).", "BoltzTraP2, band interpolation and search for valleys (9 atoms, 26 bands, 51 irreducible k-points): 2 s on 4 vCPUs (AMD EPYC).", "Together these used 2.3 vCPU-hours."]}}